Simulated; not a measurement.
{"formula": "PdPtCuSb", "space_group": "F-43m", "property": "relaxed structure and formation energy", "method": {"name": "r²SCAN", "program": "our DFT code", "known_error": "On compounds other than oxides and halides in our tests, it missed measured formation enthalpies by 0.06 eV per atom and volumes by 1.6% on average. Its competing phases and elements may have used any of our builds. Put on one zero, their energies agreed within 0.13 meV per atom in nine of ten, but about one magnetic run in fifty ended in another state."}, "notes": ["A learned potential took the relaxation's first steps, and DFT finished it. No distortion of lower symmetry was looked for, except any that an order of spins or orbitals brings, so the crystal may be unstable against one.", "The values with spin–orbit coupling rest on a further run, with no atom moved. All the others leave it out. In our tests on six compounds, our DFT code and VASP differed by 0.01 eV per atom on average in the coupling's effect on the formation energy.", "The hull is built from a list of measured and predicted phases of these elements, in the same method. Most of those were relaxed by a learned potential and then loosely by DFT, which in a few left the potential's cell as it was.", "In our tests the cohesive energies of 22 transition metals missed by 0.4 eV per atom on average, and a compound carries its elements' errors in proportion.", "The states at the Fermi level are averaged over about 0.1 eV.", "The formation energy is relative to fcc Pd (ferromagnetic in r²SCAN, unlike the real metal; the moments lower that metal by about 10 meV per Pd atom), fcc Pt, fcc Cu and rhombohedral Sb.", "Our list of phases has no other structure of this formula, so none was compared."], "values": {"formation_energy_eV_per_atom": -0.235, "energy_above_hull_meV_per_atom": 117, "cohesive_energy_eV_per_atom": 4.29, "band_gap_eV": 0.0, "states_at_fermi_level_per_eV_per_atom": 0.4, "unenhanced_sommerfeld_coefficient_mJ_per_K2_per_mol_of_atoms": 0.95, "density_g_per_cm3": 12.73, "volume_Å3_per_atom": 15.88, "magnetic_order": "none", "formation_energy_with_spin_orbit_eV_per_atom": -0.208, "band_gap_with_spin_orbit_eV": 0.0, "states_at_fermi_level_with_spin_orbit_per_eV_per_atom": 0.43, "dimensions_of_bonding": 3, "is_polar": false, "nearest_neighbours_Å": {"Pd–Cu": 2.74, "Pd–Sb": 2.74, "Pt–Cu": 2.74}, "neighbours": {"Pd": "4 Cu at 2.74 Å, 4 Sb at 2.74 Å and 6 Pt at 3.17 Å", "Pt": "4 Cu at 2.74 Å, 4 Sb at 2.74 Å and 6 Pd at 3.17 Å", "Cu": "4 Pd at 2.74 Å, 4 Pt at 2.74 Å and 6 Sb at 3.17 Å", "Sb": "4 Pd at 2.74 Å, 4 Pt at 2.74 Å and 6 Cu at 3.17 Å"}, "lowest_mixture_of_other_formulas": [{"formula": "Pd8Sb3", "space_group": "R-3c", "share_of_atoms": 0.344, "formation_energy_eV_per_atom": -0.45, "structure_is_from": "the Materials Project"}, {"formula": "PtCu", "space_group": "R-3m", "share_of_atoms": 0.266, "formation_energy_eV_per_atom": -0.184, "structure_is_from": "the Materials Project"}, {"formula": "PtSb2", "space_group": "Pa-3", "share_of_atoms": 0.234, "formation_energy_eV_per_atom": -0.53, "structure_is_from": "the Materials Project"}, {"formula": "PtCu3", "space_group": "Pm-3m", "share_of_atoms": 0.156, "formation_energy_eV_per_atom": -0.158, "structure_is_from": "the Materials Project"}], "energy_above_that_mixture_meV_per_atom": 117}, "structure": {"cell": {"a": 6.334}, "sites": [["Pd", "4a", 0, 0, 0], ["Pt", "4b", 0.5, 0.5, 0.5], ["Cu", "4c", 0.25, 0.25, 0.25], ["Sb", "4d", 0.75, 0.75, 0.75]], "relaxed_in": "r²SCAN", "before_relaxation": {"source": "a calculated one from the Alexandria database", "space_group": "F-43m", "cell": {"a": 6.39}, "sites": [["Pd", "4a", 0, 0, 0], ["Pt", "4b", 0.5, 0.5, 0.5], ["Cu", "4c", 0.25, 0.25, 0.25], ["Sb", "4d", 0.75, 0.75, 0.75]]}}, "notes_on_the_results": {"notes": ["No lower state came from starting with parallel or opposed spins."]}, "run_times": {"relaxation_and_ground_state": ["The learned potential PET-MAD, first guess at the structure, which DFT may not use (4 atoms): 10 s on 4 vCPUs (AMD EPYC).", "Our DFT code, r²SCAN single point, 7 runs: from 5 s (4 atoms, 8×8×8 k-mesh, light settings) to 16 s (8 atoms, 256 k-points, spin-polarised, light settings) on 4 vCPUs (AMD EPYC), summing to 56 s.", "Our DFT code, r²SCAN relaxation, 2 runs (4 atoms): 9 s (9×9×9 k-mesh, 5 steps) and 15 s (15×15×15 k-mesh, 4 steps) on 4 vCPUs (AMD EPYC).", "Our DFT code, r²SCAN single point with band energies (4 atoms, 9×9×9 k-mesh, bands at 132 k-points): 8 s on 4 vCPUs (AMD EPYC).", "Our DFT code, r²SCAN single point with density of states (4 atoms, 13×13×13 k-mesh): 9 s on 4 vCPUs (AMD EPYC).", "Our DFT code, r²SCAN+SOC single point with density of states (4 atoms, 13×13×13 k-mesh): 15 s on 16 vCPUs (AMD EPYC).", "Together these used 11 vCPU-minutes."]}}